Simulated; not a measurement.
{"formula": "Ba2CaCuCr2F14", "space_group": "C2/c", "property": "magnetic ground state among collinear orders", "method": {"name": "r²SCAN+U (U = 3 eV on Cu and 1 eV on Cr)", "program": "dft", "known_error": "On oxides and halides with a U in our tests, it told rightly whether a magnet has a net moment or is an antiferromagnet in 158 of 184, missed measured ordered moments by 0.3 μB on average, and gave an order to 10 of 11 that really have none. Its competing phases and elements may have used one too. Put on one zero, their energies agreed within 0.13 meV per atom in nine of ten, but about one magnetic run in fifty ended in another state."}, "notes": ["The moments are spins alone, and a site's is that within a sphere whose radius is about 0.4 of its atom's shortest bond.", "A label such as F2 counts that element's sites, in the structure's order.", "In our tests on five chlorides and bromides, the gap in r²SCAN with a U was up to 1.5 eV too narrow. We have tested no fluoride, whose gap may be several eV too narrow."], "caution": "Some of these results are doubtful; see the notes after them.", "structure": {"cell": {"a": 13.777, "b": 5.326, "c": 14.718, "beta": 91.54}, "sites": [["Ba", "8f", 0.1901, 0.4389, 0.1201], ["Ca", "4e", 0, 0.9242, 0.25], ["Cu", "4a", 0, 0, 0], ["Cr", "8f", 0.1208, 0.4827, 0.3758], ["F", "8f", 0.0092, 0.4284, 0.6562], ["F", "8f", 0.0545, 0.0632, 0.1156], ["F", "8f", 0.085, 0.2952, 0.4816], ["F", "8f", 0.1233, 0.204, 0.2941], ["F", "8f", 0.132, 0.2279, 0.9533], ["F", "8f", 0.1598, 0.3025, 0.7778], ["F", "8f", 0.2478, 0.0777, 0.5918]], "relaxed_in": "r²SCAN+U (U = 3 eV on Cu and 1 eV on Cr)", "starting_structure": "a measured one from the Crystallography Open Database"}, "values": {"magnetic_order": "ferrimagnetic", "kind_of_order_is_decided_in_this_method": false, "net_moment_μB_per_formula_unit": 5.0, "magnetisation_T": 0.22, "site_moments_μB": {"Cu": -0.8, "Cr": 2.38, "F2": -0.05}, "list_of_orders": [{"order": "the ground state's order (spins opposed in all of the Cr–Cu pairs at 3.59 Å, none of the Cr–Cr pairs at 4.91 Å and all of the Cr–Cu pairs at 5.49 Å)", "energy_meV_per_magnetic_atom": -6.0}, {"order": "spins opposed in all of the Cr–Cu pairs at 3.59 Å, none of the Cr–Cr pairs at 4.91 Å and none of the Cr–Cu pairs at 5.49 Å", "energy_meV_per_magnetic_atom": -5.9}, {"order": "spins opposed in all of the Cr–Cu pairs at 3.59 Å, all of the Cr–Cr pairs at 4.91 Å and all of the Cr–Cu pairs at 5.49 Å", "energy_meV_per_magnetic_atom": -5.9}, {"order": "parallel spins", "energy_meV_per_magnetic_atom": 0}]}, "ground_state": {"method": "r²SCAN+U", "program": "dft", "energy_above_hull_meV_per_atom": 0}, "notes_on_the_results": {"notes": ["By their coarse meshes of k-points, the list's energies can be several meV off.", "The magnetic order is undecided, since the lowest states are too close to rank with confidence. One of them has opposed spins and no net moment, and the values are for another. Spins are opposed in all of the Cr–Cu pairs at 3.59 Å and in all at 3.72 Å.", "This is the lowest state found from 21 collinear starts. The list's distances and energies, per Cu or Cr atom, are from rougher runs with fewer k-points, on the structure relaxed from parallel spins. With the full k-points, and relaxed only where that promised a gain, this state lies 6.0 meV per Cu or Cr atom below parallel spins. Relaxing this order promised next to no gain, so its structure is the one to which the parallel start relaxed. The list leaves out further states, from −5.9 up.", "The electrons with a U may settle in several states, and this is the lowest that a search found in this cell."]}}